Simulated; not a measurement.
{"formula": "CdP2", "space_group": "P4_32_12", "property": "the electronic and static permittivities, Born charges and optical vibrations at Γ", "method": {"name": "the dielectric response, starting from the crystal as relaxed in r²SCANh", "program": "our DFT code", "run_in": "r²SCANh", "by_quantity": ["birefringence: r²SCANh, of the electrons alone, at long wavelengths; in size", "refractive index: r²SCANh, of the electrons alone, at long wavelengths"], "in_general": "Perturbation theory gives the electronic permittivity and, except in most magnets, the Born charges. Where it can't take the ground state's functional, another stands in. Harmonic vibrations give the ions' part. Against measurements, r²SCAN's electronic permittivity was typically 5% off (HSE06's 2%), at worst 31% high or 66% low, and the top frequency 3%. Across 120 crystals, r²SCAN's static permittivity was typically 4% off below 20, and 21% above. Our DFT code gives the electrons' response and force constants. A repeat uses VASP. Our own scripts take slopes where runs give only forces or Berry phases, impose symmetry and sum rules, find the modes, and apply Gonze and Lee's formulas.", "caveats": ["Our DFT code calculated the response to a field and the vibrations at Γ by perturbation theory in r²SCANh, for the relaxed crystal. The force constants come from a coarser k-mesh than usual, and are corrected by the change that r²SCAN shows between the two. The field's k-mesh was a little too coarse. So the response is corrected by two thirds of the change that r²SCAN shows from that mesh to a converged one, since HSE06's electronic permittivity changed by about that share in our tests."]}, "structure": {"cell": {"a": 5.309, "c": 19.816}, "sites": [["Cd", "8b", 0.1275, 0.3475, 0.2015], ["P", "8b", 0.0192, 0.0234, 0.626], ["P", "8b", 0.1926, 0.7139, 0.4347]], "relaxed_in": "r²SCANh", "starting_structure": "a calculated one from the Materials Project"}, "values": {"electronic_permittivity": 8.31, "static_permittivity": 10.1, "refractive_index": 2.882, "birefringence": 0.095, "lowest_optical_vibration_at_Γ_in_cm⁻¹": 41, "highest_vibration_at_Γ_without_the_longitudinal_shift_in_cm⁻¹": 477, "highest_vibration_at_Γ_with_the_longitudinal_shift_in_cm⁻¹": 478}, "notes_on_the_results": {"notes": ["Our DFT code calculated the response to a field and the vibrations at Γ by perturbation theory in r²SCANh, for the relaxed crystal. The force constants come from a coarser k-mesh than usual, and are corrected by the change that r²SCAN shows between the two. The field's k-mesh was a little too coarse. So the response is corrected by two thirds of the change that r²SCAN shows from that mesh to a converged one, since HSE06's electronic permittivity changed by about that share in our tests. Uncorrected, its mean is 8.13.", "Electronic permittivity ε∞, with the ions held: 8.49 in the plane of a and b and 7.94 along c, with a mean of 8.31. Well below the gap and above the vibrations, the mean gives a refractive index of 2.882, and the birefringence is 0.095, with the lower index for a field along c.", "Born charges in e, as means over directions: Cd +1.83 (principal values +1.44, +1.84 and +2.23), P1 −0.99 (principal values −1.36, −1.28 and −0.33), P2 −0.85 (principal values −1.38, −1.06 and −0.09).", "Static permittivity, with the ions free and the cell held: 10.2 in the plane of a and b and 9.78 along c, with a mean of 10.1. Of the 1.76 that the ions add to the mean, 0.58 comes from the vibration at 183 cm⁻¹ (kinetic energy 64% P and 36% Cd), 0.44 from that at 205 cm⁻¹ (64% P and 36% Cd) and 0.19 from that at 120 cm⁻¹ (81% P and 19% Cd). The polar vibrations' mean frequency, weighted by what each adds and taken over inverse squares, is 175 cm⁻¹. That leaves out those under 83 cm⁻¹, which together add only 0.08.", "Optical vibrations at Γ, without the longitudinal shift, run from 41 to 477 cm⁻¹, and number 69. The lowest one's kinetic energy is 70% Cd and 30% P, and the highest one's 100% P. With the field that a long polar wave brings, the highest frequency in any direction is 478 cm⁻¹."]}, "run_times": {"this_calculation": ["Our DFT code, r²SCANh DFPT Γ-point phonons with their ground state (24 atoms, 16 k-points): 65 min on 32 vCPUs (Intel Xeon).", "Our DFT code, r²SCAN DFPT Γ-point phonons with their ground state, 2 runs (24 atoms): 2.9 min (16 k-points) and 11 min (32 k-points) on 16 vCPUs.", "Our DFT code, r²SCANh single point (24 atoms, 16 k-points): 65 s on 16 vCPUs (AMD EPYC).", "Our DFT code, r²SCANh DFPT permittivity and Born charges with their ground state (24 atoms, 16 k-points): 4.7 min on 32 vCPUs (AMD EPYC).", "Our DFT code, r²SCAN DFPT permittivity and Born charges with their ground state, 2 runs (24 atoms): 2.2 min (16 k-points) and 3.2 min (32 k-points, 400-point k-mesh for the field's response in a reduced basis) on 16 vCPUs.", "Together these used 43 vCPU-hours."]}}